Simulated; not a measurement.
{"material": "amorphous Hf₀.₉Sc₀.₁O₁.₉₅ on monolayer MoS₂", "family": "amorphous insulators on monolayer channels", "design": {"channel": "MoS2", "host": "Hf", "guest": "Sc", "share": 0.1, "nitrogen": 0}, "what": "one periodic stack of amorphous Hf₀.₉Sc₀.₁O₁.₉₅ and monolayer MoS₂, with two interfaces", "formula": "Hf34Mo12Sc4H8O78S24", "method": "A stack is periodic, with one perfect trigonal prismatic sheet of 12 formula units between the two faces of a film of the insulator. The film was melted and quenched alone by the learned potential PET-MAD, with every mass set to 25 u, and four hydrogens on each face, which extra anions balance (two H₂O in an oxide). Restraints kept it within 21 Å, the anions apart, and each hydrogen on an anion near its face. That potential, with D3's dispersion, laid the sheet on the film and set the stack's height. Then r²SCAN+rVV10 relaxed its atoms for up to about eight steps at Γ, and r²SCAN at one other k-point lined up the sheet and the film's middle by the potentials at their atoms. The insulator's edges are medians over 6 cells of the glass alone, which PET-MAD quenched and r²SCAN relaxed. They are from PBE0 with 1/ε∞ of exact exchange, in one snapshot of PET-MAD's zero-point and 300 K vibrations. The sheet is cut from the 2H crystal, as r²SCAN+rVV10 relaxes that. Its edges are the free sheet's in HSE06, each moved as spin–orbit coupling moves r²SCAN's. The code is our DFT code, but for the crystal, the spin–orbit shifts and the glass's ε∞, which are VASP's.", "check_against_measurements": {"summary": "This method failed its check, against 20 barriers for holes by photoemission on MoS₂ and WS₂ of one or more layers. A change of insulator was 1.31 eV off (root mean square), where 0.5 was allowed and predicting no change gives 1.28. The values were 1.0 eV off, and the worst, one each of TiO₂ and ZnO, 2.5 eV. Three changes of channel on silica were 0.95 eV off, against 0.57. Six conduction edges by internal photoemission were from 0.4 eV too low to 1.4 eV too high. These figures are from before hydrogen was tethered to the anions in the melt. The channel's gap, which the barrier for electrons subtracts, is unchecked, as are the density, the permittivity and the bonds.", "properties": {}}, "caveats": ["The barriers rest on the dipoles of the film's faces, which the potential and the assumed amount of hydrogen set, and the standard errors leave that out. The potential feels no long-range field, and nothing keeps a film unpolarised. So a stack's barriers are for the film's middle, between faces whose own can differ by 2 eV. An insulator that is grown on a sheet may meet it quite differently, and its screening of the sheet's gap isn't included.", "A stack has a gap if r²SCAN gives it over 0.3 eV at its one k-point. The others are averaged in, and the mean is unsound if they are the majority.", "By our own rule, a cell is partly crystallised if its cations' strongest Bragg peak is over half a perfect crystal's. Glassy ones have 0.15 to 0.4 of it, and some lie between.", "The hybrid's gaps of these glasses can miss those of real films by about 2 eV either way. Silica's is 9.9 eV against a measured 8.9 (Afanas'ev and Stesmans, 2000).", "The quick quench leaves defects in some films, such as molecules of water, or silicon with under four anions."], "against_photoemission": "This very pair wasn't compared. In the check's HfO₂ on multilayer MoS₂, the barrier for holes is 0.19 eV above the median of 2 series of measurements (whose values span 0.2 eV). This design may miss by another amount.", "this_stack": {"electron_barrier_ev": 1.873, "hole_barrier_ev": 2.102, "r2scan_gap_at_one_k_point_ev": 2.099}, "mean_of_all_stacks": {"electron_barrier_ev": 2.398, "hole_barrier_ev": 1.575, "percent_with_a_gap": 100.0}, "partly_crystallised": false, "strongest_bragg_peak_of_the_cations": 0.275, "closest_pair_across_without_hydrogen": {"atoms": "S–O", "angstrom": 2.86}, "hydrogens_on_no_anion": 0, "oxygens_with_two_or_more_hydrogens": 0, "quench_ps": 14.4, "structure_from_learned_potential": {"lattice_angstrom": [[11.0, 0.0, 0.0], [-5.5, 9.526, 0.0], [0.0, 0.0, 24.568]], "sites_fractional": [["Mo", 0.171, 0.6557, 0.0532], ["S", 0.8362, 0.3215, 0.9897], ["S", 0.836, 0.3202, 0.1161], ["Mo", 0.337, 0.9889, 0.0539], ["S", 0.0029, 0.6557, 0.9903], ["S", 0.0041, 0.6559, 0.1163], ["Mo", 0.1703, 0.1547, 0.0539], ["S", 0.8373, 0.8223, 0.9912], ["S", 0.8382, 0.8232, 0.1176], ["Mo", 0.338, 0.489, 0.0533], ["S", 0.0039, 0.1541, 0.9904], ["S", 0.0042, 0.1562, 0.1169], ["Mo", 0.504, 0.8225, 0.0541], ["S", 0.171, 0.4889, 0.9897], ["S", 0.1715, 0.4887, 0.1159], ["Mo", 0.5034, 0.321, 0.0546], ["S", 0.1706, 0.9889, 0.9907], ["S", 0.1707, 0.9892, 0.1173], ["Mo", 0.6708, 0.6556, 0.0544], ["S", 0.3378, 0.3209, 0.9909], ["S", 0.3366, 0.3224, 0.1171], ["Mo", 0.8376, 0.9887, 0.0541], ["S", 0.5057, 0.6573, 0.991], ["S", 0.5032, 0.6556, 0.1173], ["Mo", 0.6691, 0.1543, 0.0532], ["S", 0.3381, 0.8233, 0.9903], ["S", 0.3365, 0.8219, 0.1169], ["Mo", 0.8363, 0.4877, 0.0536], ["S", 0.5026, 0.1559, 0.9906], ["S", 0.5037, 0.1547, 0.1174], ["Mo", 0.0043, 0.8231, 0.0539], ["S", 0.6688, 0.4872, 0.9917], ["S", 0.6707, 0.4883, 0.1176], ["Mo", 0.0038, 0.3213, 0.0531], ["S", 0.6707, 0.9877, 0.9906], ["S", 0.6706, 0.9892, 0.1171], ["Hf", 0.2967, 0.4762, 0.5508], ["Hf", 0.6624, 0.5775, 0.5993], ["O", 0.2421, 0.629, 0.7389], ["O", 0.262, 0.9172, 0.4225], ["Hf", 0.6776, 0.236, 0.8064], ["O", 0.1397, 0.9835, 0.6155], ["Hf", 0.285, 0.6812, 0.6607], ["Hf", 0.9378, 0.5159, 0.6093], ["O", 0.9417, 0.4777, 0.5254], ["O", 0.1217, 0.1172, 0.3797], ["O", 0.5018, 0.8876, 0.4529], ["O", 0.7572, 0.0178, 0.381], ["Hf", 0.3755, 0.5757, 0.3617], ["Hf", 0.3334, 0.9219, 0.8263], ["O", 0.5205, 0.6091, 0.5572], ["Hf", 0.8462, 0.0571, 0.5076], ["O", 0.9824, 0.5006, 0.6883], ["O", 0.8938, 0.9989, 0.681], ["Sc", 0.7619, 0.211, 0.3921], ["O", 0.6551, 0.9492, 0.5534], ["O", 0.9801, 0.5579, 0.3255], ["O", 0.7582, 0.1097, 0.8074], ["O", 0.6519, 0.2872, 0.7289], ["O", 0.3279, 0.8999, 0.5252], ["Hf", 0.5419, 0.9142, 0.3559], ["O", 0.7576, 0.7906, 0.6134], ["Sc", 0.0464, 0.4235, 0.7529], ["O", 0.3615, 0.2858, 0.8266], ["O", 0.8181, 0.2137, 0.4786], ["O", 0.5243, 0.0593, 0.8587], ["O", 0.9481, 0.8034, 0.3987], ["O", 0.5582, 0.5881, 0.672], ["Hf", 0.7276, 0.3373, 0.5091], ["Hf", 0.9111, 0.6041, 0.3899], ["O", 0.6534, 0.5155, 0.7707], ["O", 0.7019, 0.6225, 0.8883], ["Hf", 0.5509, 0.4663, 0.844], ["O", 0.0124, 0.2397, 0.7346], ["Sc", 0.7379, 0.7793, 0.392], ["Hf", 0.286, 0.7465, 0.4477], ["Hf", 0.3334, 0.5892, 0.8098], ["O", 0.7108, 0.5731, 0.3934], ["O", 0.0582, 0.2346, 0.2749], ["O", 0.6538, 0.8799, 0.7205], ["O", 0.3216, 0.7467, 0.843], ["Hf", 0.0239, 0.43, 0.4602], ["O", 0.3828, 0.3982, 0.388], ["O", 0.2861, 0.1398, 0.4741], ["O", 0.5447, 0.6499, 0.4388], ["O", 0.392, 0.5123, 0.8804], ["O", 0.0435, 0.0681, 0.7975], ["O", 0.1566, 0.4033, 0.8176], ["O", 0.1149, 0.3512, 0.5101], ["O", 0.0405, 0.1009, 0.4769], ["O", 0.005, 0.4623, 0.2162], ["O", 0.7597, 0.4927, 0.6543], ["O", 0.229, 0.5175, 0.4246], ["O", 0.812, 0.8492, 0.794], ["O", 0.8716, 0.3991, 0.7893], ["O", 0.5343, 0.6493, 0.805], ["O", 0.8366, 0.4098, 0.4251], ["Hf", 0.8597, 0.0457, 0.7618], ["O", 0.0927, 0.9079, 0.7179], ["O", 0.0176, 0.2787, 0.4036], ["O", 0.3331, 0.4485, 0.7401], ["O", 0.8649, 0.2508, 0.3213], ["O", 0.3662, 0.3976, 0.4923], ["O", 0.4322, 0.1161, 0.6278], ["O", 0.6362, 0.3459, 0.8572], ["O", 0.2535, 0.2861, 0.5929], ["O", 0.7686, 0.322, 0.5899], ["Hf", 0.1387, 0.1066, 0.5524], ["O", 0.3376, 0.661, 0.5132], ["O", 0.8483, 0.717, 0.7133], ["Hf", 0.2032, 0.2901, 0.4363], ["Hf", 0.3714, 0.3956, 0.6659], ["Hf", 0.0344, 0.4274, 0.2902], ["O", 0.2877, 0.5099, 0.6329], ["Hf", 0.6248, 0.2703, 0.6483], ["Hf", 0.2102, 0.2622, 0.7806], ["Hf", 0.1088, 0.964, 0.4369], ["O", 0.9394, 0.6999, 0.6001], ["O", 0.1467, 0.6281, 0.5964], ["Hf", 0.4753, 0.977, 0.5889], ["Hf", 0.5572, 0.7693, 0.5035], ["O", 0.1559, 0.9092, 0.8435], ["Sc", 0.1463, 0.8162, 0.5703], ["O", 0.4801, 0.8087, 0.6294], ["O", 0.3452, 0.7487, 0.3699], ["O", 0.5683, 0.2915, 0.4506], ["O", 0.5376, 0.9649, 0.2818], ["O", 0.2386, 0.5022, 0.3036], ["Hf", 0.4388, 0.0789, 0.4611], ["Hf", 0.701, 0.935, 0.6421], ["O", 0.9464, 0.0645, 0.5753], ["Hf", 0.9542, 0.1203, 0.3425], ["Hf", 0.2872, 0.0268, 0.6886], ["Hf", 0.5465, 0.463, 0.4485], ["Hf", 0.9464, 0.8617, 0.6524], ["Hf", 0.8197, 0.5154, 0.7357], ["O", 0.3773, 0.9908, 0.7512], ["O", 0.6494, 0.0881, 0.6426], ["Hf", 0.0017, 0.8636, 0.7913], ["O", 0.8684, 0.9128, 0.3201], ["O", 0.282, 0.8632, 0.6399], ["O", 0.0729, 0.6378, 0.4418], ["O", 0.6812, 0.4982, 0.5216], ["O", 0.2874, 0.2059, 0.7076], ["Hf", 0.6556, 0.6988, 0.7416], ["O", 0.5184, 0.3734, 0.6213], ["O", 0.0761, 0.9026, 0.5151], ["O", 0.7628, 0.8703, 0.4719], ["O", 0.561, 0.1381, 0.5297], ["O", 0.5708, 0.7425, 0.3423], ["O", 0.961, 0.6581, 0.7951], ["O", 0.5538, 0.094, 0.3896], ["H", 0.9282, 0.8825, 0.3038], ["H", 0.9878, 0.5323, 0.2006], ["H", 0.1539, 0.2592, 0.2679], ["H", 0.5392, 0.9435, 0.2442], ["H", 0.9675, 0.6125, 0.8274], ["H", 0.6944, 0.7057, 0.8912], ["H", 0.3152, 0.4352, 0.899], ["H", 0.5771, 0.0132, 0.8677]]}, "structure_after_r2scan": {"lattice_angstrom": [[11.0, 0.0, 0.0], [-5.5, 9.526, 0.0], [0.0, 0.0, 24.568]], "sites_fractional": [["Mo", 0.2103, 0.6627, 0.0476], ["S", 0.8764, 0.3291, 0.9836], ["S", 0.8755, 0.3268, 0.1106], ["Mo", 0.3769, 0.9965, 0.0479], ["S", 0.043, 0.662, 0.984], ["S", 0.0438, 0.6635, 0.1108], ["Mo", 0.2103, 0.1628, 0.0475], ["S", 0.8764, 0.8286, 0.9836], ["S", 0.8775, 0.8302, 0.1109], ["Mo", 0.3771, 0.4967, 0.0477], ["S", 0.0441, 0.163, 0.9836], ["S", 0.0432, 0.1624, 0.1109], ["Mo", 0.5435, 0.8293, 0.0477], ["S", 0.2098, 0.4963, 0.9842], ["S", 0.21, 0.4958, 0.1111], ["Mo", 0.5443, 0.3298, 0.0487], ["S", 0.2111, 0.9968, 0.9838], ["S", 0.2098, 0.9963, 0.1111], ["Mo", 0.7105, 0.6625, 0.0478], ["S", 0.3786, 0.33, 0.9845], ["S", 0.3761, 0.3296, 0.1114], ["Mo", 0.877, 0.996, 0.0471], ["S", 0.5442, 0.6633, 0.9845], ["S", 0.5437, 0.6629, 0.1114], ["Mo", 0.7097, 0.1623, 0.0472], ["S", 0.3767, 0.8299, 0.9841], ["S", 0.3769, 0.8293, 0.1113], ["Mo", 0.8765, 0.4949, 0.048], ["S", 0.5432, 0.1645, 0.9847], ["S", 0.544, 0.1622, 0.1117], ["Mo", 0.0437, 0.8299, 0.0472], ["S", 0.7105, 0.4949, 0.985], ["S", 0.7112, 0.4965, 0.112], ["Mo", 0.0432, 0.329, 0.0474], ["S", 0.7094, 0.9955, 0.9836], ["S", 0.7107, 0.9961, 0.1108], ["Hf", 0.2873, 0.4761, 0.5525], ["Hf", 0.6467, 0.573, 0.6008], ["O", 0.2298, 0.6232, 0.7376], ["O", 0.2502, 0.9149, 0.4269], ["Hf", 0.639, 0.2055, 0.8023], ["O", 0.1268, 0.9818, 0.6223], ["Hf", 0.2873, 0.6835, 0.6613], ["Hf", 0.9327, 0.5161, 0.6121], ["O", 0.937, 0.4816, 0.5273], ["O", 0.1005, 0.1125, 0.3837], ["O", 0.496, 0.8828, 0.4522], ["O", 0.7486, 0.0306, 0.388], ["Hf", 0.3655, 0.577, 0.3634], ["Hf", 0.3178, 0.9207, 0.8339], ["O", 0.5091, 0.6086, 0.5591], ["Hf", 0.8295, 0.0578, 0.5034], ["O", 0.9578, 0.4901, 0.6923], ["O", 0.8975, 0.9941, 0.6815], ["Sc", 0.7403, 0.2197, 0.3932], ["O", 0.6449, 0.9499, 0.5511], ["O", 0.9782, 0.5651, 0.3264], ["O", 0.7324, 0.0917, 0.8048], ["O", 0.6289, 0.2802, 0.7264], ["O", 0.3246, 0.9011, 0.5275], ["Hf", 0.5364, 0.9137, 0.3591], ["O", 0.7554, 0.7853, 0.6155], ["Sc", 0.0194, 0.4109, 0.7555], ["O", 0.3307, 0.2665, 0.8295], ["O", 0.8045, 0.2168, 0.4782], ["O", 0.5095, 0.048, 0.8672], ["O", 0.9428, 0.806, 0.4024], ["O", 0.5433, 0.5844, 0.6726], ["Hf", 0.723, 0.3424, 0.5112], ["Hf", 0.9087, 0.609, 0.3911], ["O", 0.6214, 0.5024, 0.7674], ["O", 0.6775, 0.6035, 0.8839], ["Hf", 0.5234, 0.4472, 0.8407], ["O", 0.9933, 0.2307, 0.7361], ["Sc", 0.7299, 0.7728, 0.395], ["Hf", 0.2796, 0.7488, 0.4488], ["Hf", 0.3137, 0.5833, 0.809], ["O", 0.7049, 0.5719, 0.3955], ["O", 0.0418, 0.2338, 0.2778], ["O", 0.6558, 0.8821, 0.7159], ["O", 0.2995, 0.7414, 0.8412], ["Hf", 0.0189, 0.4345, 0.4614], ["O", 0.3733, 0.3988, 0.3893], ["O", 0.2893, 0.1527, 0.4615], ["O", 0.5374, 0.6445, 0.4416], ["O", 0.3727, 0.5008, 0.8777], ["O", 0.028, 0.0534, 0.7951], ["O", 0.1365, 0.3961, 0.818], ["O", 0.107, 0.3546, 0.5116], ["O", 0.033, 0.1036, 0.4838], ["O", 0.0029, 0.4635, 0.2163], ["O", 0.7472, 0.4943, 0.6542], ["O", 0.2238, 0.5228, 0.4265], ["O", 0.7939, 0.8398, 0.7965], ["O", 0.8376, 0.3748, 0.7894], ["O", 0.5153, 0.6543, 0.8035], ["O", 0.8349, 0.418, 0.4263], ["Hf", 0.8426, 0.0329, 0.7617], ["O", 0.0914, 0.8864, 0.7235], ["O", 0.013, 0.2831, 0.4063], ["O", 0.3195, 0.4404, 0.7429], ["O", 0.8528, 0.2585, 0.3247], ["O", 0.3582, 0.3955, 0.4951], ["O", 0.422, 0.1112, 0.6329], ["O", 0.6049, 0.3248, 0.8513], ["O", 0.2351, 0.2816, 0.5957], ["O", 0.7654, 0.3252, 0.5909], ["Hf", 0.102, 0.1, 0.5636], ["O", 0.3283, 0.6606, 0.5148], ["O", 0.8371, 0.7092, 0.7206], ["Hf", 0.1966, 0.2894, 0.4387], ["Hf", 0.3582, 0.3899, 0.6685], ["Hf", 0.0254, 0.4295, 0.2911], ["O", 0.2809, 0.5075, 0.6347], ["Hf", 0.6149, 0.2704, 0.6465], ["Hf", 0.187, 0.2521, 0.7814], ["Hf", 0.1023, 0.9689, 0.4408], ["O", 0.9425, 0.7025, 0.6032], ["O", 0.1422, 0.6275, 0.6004], ["Hf", 0.4713, 0.9785, 0.5912], ["Hf", 0.5464, 0.7651, 0.5049], ["O", 0.1337, 0.8954, 0.8474], ["Sc", 0.1457, 0.8225, 0.5748], ["O", 0.4811, 0.8119, 0.6285], ["O", 0.337, 0.7519, 0.3703], ["O", 0.5738, 0.2937, 0.4485], ["O", 0.5526, 0.9731, 0.2849], ["O", 0.2282, 0.5017, 0.306], ["Hf", 0.4298, 0.0825, 0.4621], ["Hf", 0.713, 0.9452, 0.637], ["O", 0.9096, 0.0669, 0.5787], ["Hf", 0.9391, 0.1245, 0.3467], ["Hf", 0.2839, 0.0255, 0.6959], ["Hf", 0.5351, 0.4562, 0.4486], ["Hf", 0.9389, 0.8453, 0.6597], ["Hf", 0.7936, 0.4998, 0.7389], ["O", 0.3901, 0.0179, 0.7623], ["O", 0.6482, 0.0913, 0.6413], ["Hf", 0.9821, 0.847, 0.7941], ["O", 0.8527, 0.9142, 0.3258], ["O", 0.2786, 0.8637, 0.6443], ["O", 0.0668, 0.641, 0.4435], ["O", 0.6684, 0.4967, 0.5228], ["O", 0.2693, 0.1967, 0.7096], ["Hf", 0.6397, 0.6955, 0.7425], ["O", 0.5018, 0.3678, 0.6215], ["O", 0.0824, 0.9209, 0.5211], ["O", 0.7547, 0.8677, 0.4726], ["O", 0.5505, 0.1453, 0.5325], ["O", 0.5634, 0.7417, 0.3462], ["O", 0.9237, 0.6349, 0.8027], ["O", 0.5334, 0.0881, 0.3902], ["H", 0.9186, 0.8892, 0.3112], ["H", 0.0041, 0.5399, 0.1969], ["H", 0.1348, 0.2536, 0.2681], ["H", 0.5651, 0.0352, 0.2555], ["H", 0.9234, 0.5867, 0.8355], ["H", 0.6767, 0.6906, 0.8848], ["H", 0.2934, 0.4201, 0.8936], ["H", 0.5617, 0.0049, 0.8805]]}, "definitions": "The barrier for holes is the channel's valence edge less the insulator's, and that for electrons is the insulator's conduction edge less the channel's. By our own rule, the glass's valence edge passes over one filled level for every 20 anions, which in oxides usually puts it 0.2 to 0.7 eV under the highest, and with nitrogen can put it further. Its conduction edge passes over up to as many empty levels that are spread over fewer than ten atoms.", "run_times": ["r²SCAN and HSE06 on the channel in our DFT code, 2 runs (3 to 12 atoms): 8 to 30 s each on 16 vCPUs (AMD EPYC, Intel Xeon).", "melt, quench and vibrations of the glass with PET-MAD, 6 runs (106 atoms): 2,211 to 2,326 s each on 4 vCPUs (AMD EPYC).", "r²SCAN relaxation of the glass in our DFT code, 6 runs (106 atoms): 157 to 809 s each on 16 vCPUs (AMD EPYC, Intel Xeon).", "levels of the glass in our DFT code, once with HSE06 and twice with dielectric-dependent PBE0, 6 runs (106 atoms): 526 to 819 s each on 16 vCPUs (AMD EPYC, Intel Xeon).", "melt and quench of the film with PET-MAD, 16 runs (124 atoms): 1,875 to 2,293 s each on 4 vCPUs (AMD EPYC).", "relaxation of the sheet on the film with PET-MAD and D3, 16 runs (160 atoms): 448 to 923 s each on 4 vCPUs (AMD EPYC).", "r²SCAN+rVV10 relaxation of the stack in our DFT code, 16 runs (160 atoms): 98 to 421 s each on 16 vCPUs (AMD EPYC, Intel Xeon)."]}